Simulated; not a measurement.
{"formula": "C12H12N2O2S", "space_group": "P-1", "property": "spin–orbit splittings at the band edges", "method": {"name": "r²SCAN with spin–orbit coupling", "program": "dft", "known_error": "In our tests on 11 semiconductors with no atom heavier than tellurium, r²SCAN's split-off energies were typically 5% under the measured ones (in Carrier and Wei, arXiv:cond-mat/0403409), while its gaps are usually too narrow, and its spin splittings have had only one test against measurement (Sakano et al., arXiv:1205.3005)."}, "notes": ["The bands, and so the gap, were made self-consistent with spin–orbit coupling, with no atom moved.", "The crystal has an inversion, which with time reversal keeps every level twofold, so no band's spins are split.", "Coordinates of k are in the reciprocal axes of the conventional cell.", "The remaining notes are on the crystal's structure and ground state.", "In a crystal of molecules, the gap in r²SCAN+rVV10 was typically 35 to 45% narrower than by G₀W₀ in our tests."], "caution": "The crystal's structure or ground state is in some doubt; see the notes after the results.", "structure": {"cell": {"a": 7.189, "b": 8.528, "c": 9.811, "alpha": 103.95, "beta": 91.05, "gamma": 110.19}, "sites": [["C", "2i", 0.0348, 0.1892, 0.3255], ["C", "2i", 0.1575, 0.34, 0.4432], ["C", "2i", 0.1998, 0.296, 0.5643], ["C", "2i", 0.1872, 0.3687, 0.9109], ["C", "2i", 0.2256, 0.5168, 0.4409], ["C", "2i", 0.2934, 0.0241, 0.0551], ["C", "2i", 0.3371, 0.3504, 0.8072], ["C", "2i", 0.3395, 0.6393, 0.5697], ["C", "2i", 0.3825, 0.585, 0.6876], ["C", "2i", 0.4292, 0.1398, 0.184], ["C", "2i", 0.4691, 0.071, 0.2933], ["C", "2i", 0.4159, 0.8189, 0.5852], ["H", "2i", 0.0388, 0.3504, 0.2178], ["H", "2i", 0.0364, 0.284, 0.8641], ["H", "2i", 0.142, 0.1617, 0.5673], ["H", "2i", 0.1397, 0.0118, 0.0731], ["H", "2i", 0.2229, 0.3317, 1.0042], ["H", "2i", 0.1931, 0.5022, 0.9443], ["H", "2i", 0.3201, 0.2149, 0.7672], ["H", "2i", 0.2984, 0.8941, 0.0309], ["H", "2i", 0.3273, 0.0761, 0.9637], ["H", "2i", 0.4062, 0.9323, 0.2804], ["H", "2i", 0.4893, 0.4258, 0.855], ["H", "2i", 0.3802, 0.8659, 0.4987], ["O", "2i", 0.0196, 0.7797, 0.7917], ["O", "2i", 0.0153, 0.9595, 0.6648], ["N", "2i", 0.3075, 0.4101, 0.6816], ["N", "2i", 0.5057, 0.3086, 0.1934], ["S", "2i", 0.1815, 0.5879, 0.3008]], "relaxed_in": "r²SCAN+rVV10", "starting_structure": "a measured one from the Crystallography Open Database"}, "values": {"r²SCAN_gap_without_the_coupling_eV": 2.13, "r²SCAN_gap_with_the_coupling_eV": 2.13, "valence_top_at": "zone-boundary point k = (0.5, −0.5, 0)", "conduction_bottom_at": "zone-boundary point k = (0, 0, 0.5)", "valence_spin_splitting_meV": 0, "valence_spin_splitting_coefficient_α_eV_Å": 0, "conduction_spin_splitting_meV": 0, "conduction_spin_splitting_coefficient_α_eV_Å": 0}, "ground_state": {"method": "r²SCAN+rVV10", "program": "dft", "energy_above_hull_meV_per_atom": 172, "magnetic_order": "none"}, "notes_on_the_results": {"notes": ["Without the coupling, neither edge is a threefold level that lies clear of the other bands, so no split-off energy is given.", "The remaining notes are on the crystal's structure and ground state.", "The crystal's relaxation moved far from the starting structure.", "Its volume ends 8% smaller than in the measured structure from which it began. The calculation leaves out thermal and zero-point expansion."]}, "run_times": {"this_property": ["r²SCAN single point, 2 runs (58 atoms): 9 s (24 k-points) and 17 s (72 k-points) on 16 vCPUs (AMD EPYC).", "r²SCAN single point with band energies, 3 runs (58 atoms, 24 k-points): from 15 s (bands at 30 k-points) to 23 s (bands at 86 k-points) on 16 vCPUs, summing to 56 s.", "r²SCAN+SOC single point with band energies (58 atoms, 24 k-points, with a search for the band edges over many further k-points): 22 s on 16 vCPUs (AMD EPYC).", "Together these used 28 vCPU-minutes."]}}